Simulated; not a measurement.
{"formula": "Mg3Ni3MnO8", "space_group": "R-3m", "property": "band gap and magnetic moments under pressure", "method": {"name": "r²SCAN+U (U = 2.4 eV on Ni and 1.7 eV on Mn), from cells of slightly less and more volume with the shape and atoms relaxed, at 0 K", "program": "dft", "known_error": "In our tests of r²SCAN on nine mostly stiff crystals without moments, the gap's dE/d ln V was on average 1.0 eV from the measured one and its dE/dP 7 meV per GPa, though a soft crystal's error per GPa can be many times that, and those tests say nothing of a magnet's slopes."}, "notes": ["The remaining notes are on the crystal's structure and ground state.", "In our tests on oxides, the gap in r²SCAN with a U missed measured ones by 0.5 eV on average, and was about as often too wide as too narrow.", "r²SCAN+U can choose the wrong magnetic order, or give one to a crystal that really has none."], "caution": "Some of these results are doubtful; see the notes after them.", "structure": {"cell": {"a": 5.929, "c": 14.354}, "sites": [["Mg", "9d", 0.5, 0, 0.5], ["Ni", "9e", 0.5, 0, 0], ["Mn", "3b", 0, 0, 0.5], ["O", "6c", 0, 0, 0.2487], ["O", "18h", 0.1525, 0.8475, 0.576]], "relaxed_in": "r²SCAN+U (U = 2.4 eV on Ni and 1.7 eV on Mn)", "starting_structure": "a calculated one from the Materials Project"}, "values": {"gap_slope_with_pressure_meV_per_GPa": -5.0, "gap_slope_with_log_volume_eV": 0.84, "least_direct_gap_slope_with_log_volume_eV": 0.94, "log_moment_slope_with_log_volume": 0.14, "hydrostatic_bulk_modulus_GPa": 167}, "ground_state": {"method": "r²SCAN+U", "program": "dft", "energy_above_hull_meV_per_atom": 7, "band_gap_eV": 2.33, "magnetic_order": "ferrimagnetic"}, "notes_on_the_results": {"notes": ["With 2% less and more volume (steps of 0.02 in ln V), and the shape and atoms relaxed, in the same magnetic order, the pressure changes by +3.49 and −3.21 GPa, which is a bulk modulus of 167 GPa. Each 1% of volume changes a by 0.34% and c by 0.32%.", "The r²SCAN+U gap changes by −18 meV when squeezed and by +15 meV when stretched, so dE/d ln V is 0.84 eV and dE/dP is −5.0 meV per GPa.", "The least direct gap changes by −19 meV when squeezed and by +18 meV when stretched, so its dE/d ln V is 0.94 eV and its dE/dP is −5.6 meV per GPa.", "The integral of the spin density's size, which is 0.62 μB per atom, changes by −0.27% when squeezed and by +0.27% when stretched, so d ln m/d ln V is 0.14. The net moment doesn't change.", "A slope of under 1 eV in the volume is within the method's error, so even its sign is unsure.", "The remaining notes are on the crystal's structure and ground state.", "In rougher runs, whose k-points may differ, another magnetic order lies only 1.6 meV per Ni or Mn atom above the one that is given, and has a gap in r²SCAN+U that is about 0.3 eV wider."]}, "run_times": {"this_property": ["r²SCAN+U relaxation in a fixed cell, 5 runs (15 atoms, 7×7×7 k-mesh, spin-polarised): from 14 s (1 step) to 16 s (3 steps) on 16 vCPUs (AMD EPYC), summing to 76 s.", "r²SCAN+U single point with band energies, 3 runs (15 atoms, 7×7×7 k-mesh, bands at 37 k-points, spin-polarised): 11 to 14 s each on 16 vCPUs (AMD EPYC), summing to 36 s.", "Together these used 30 vCPU-minutes."]}}